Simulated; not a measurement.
{"formula": "YbZn2(PO4)2", "space_group": "P-1", "property": "magnetic ground state among collinear orders", "method": {"name": "r²SCAN", "program": "dft", "known_error": "On compounds of Ce, Yb and the actinides in our tests, it told rightly whether a magnet has a net moment or is an antiferromagnet in 29 of 41, and gave moments to 30 of 43 that have no magnetic order. Its competing phases and elements may have used any of our builds. Put on one zero, their energies agreed within 0.13 meV per atom in nine of ten, but about one magnetic run in fifty ended in another state."}, "notes": ["The moments are spins alone, and a site's is that within a sphere whose radius is about 0.4 of its atom's shortest bond.", "The values with spin–orbit coupling rest on a further run, with no atom moved and the spins started along c. All the others leave it out.", "r²SCAN binds trivalent Yb too weakly, by about 0.6 eV for each Yb atom beyond its usual error, and divalent YbCl₂ by 0.4, in our tests against measurement.", "r²SCAN can give a metal moments that are too large, or that the real one lacks, and can choose the wrong order."], "caution": "Some of these results are doubtful; see the notes after them.", "structure": {"cell": {"a": 4.958, "b": 8.414, "c": 9.045, "alpha": 113.79, "beta": 102.36, "gamma": 94.32}, "sites": [["Yb", "2i", 0.222, 0.2323, 0.0542], ["Zn", "2i", 0.1581, 0.4159, 0.7087], ["Zn", "2i", 0.3866, 0.1134, 0.4162], ["P", "2i", 0.1128, 0.7806, 0.6965], ["P", "2i", 0.3162, 0.7083, 0.1793], ["O", "2i", -0.0106, 0.6143, 0.7088], ["O", "2i", 0.006, 0.3298, 0.8504], ["O", "2i", 0.048, 0.9399, 0.8348], ["O", "2i", 0.054, 0.2227, 0.4736], ["O", "2i", 0.3761, 0.7558, 0.0437], ["O", "2i", 0.4278, 0.7865, 0.7058], ["O", "2i", 0.4402, 0.8682, 0.3549], ["O", "2i", 0.4397, 0.5499, 0.1928]], "relaxed_in": "r²SCAN", "starting_structure": "a guess, made by putting other elements into another crystal's structure, and relaxing or resizing it with learned potentials"}, "values": {"magnetic_order": "ferromagnetic", "kind_of_order_is_decided_in_this_method": false, "net_moment_μB_per_formula_unit": 0.16, "magnetisation_T": 0.011, "site_moments_μB": {"Yb": 0.16}, "spin_polarisation_at_fermi_level_percent": -87, "with_spin_orbit": {"sizes_of_spin_moments_μB": {"Yb": 0.11}, "net_spin_moment_μB_per_formula_unit": 0.11}, "without_it_on_the_same_k_points": {"sizes_of_spin_moments_μB": {"Yb": 0.17}, "net_spin_moment_μB_per_formula_unit": 0.17}, "list_of_orders": [{"order": "parallel spins", "energy_meV_per_magnetic_atom": 0}, {"order": "spins opposed in none of the Yb–Yb pairs at 3.97 Å, none at 4.85 Å, none at 4.96 Å, none at 5.50 Å and all at 7.23 Å", "energy_meV_per_magnetic_atom": 0.0}, {"order": "spins opposed in none of the Yb–Yb pairs at 3.97 Å, all at 4.85 Å, all at 4.96 Å, none at 5.50 Å and all at 7.23 Å", "energy_meV_per_magnetic_atom": 0.0}, {"order": "spins opposed in none of the Yb–Yb pairs at 3.97 Å, all at 4.85 Å, all at 4.96 Å, all at 5.50 Å and none at 7.23 Å", "energy_meV_per_magnetic_atom": 0.0}, {"order": "spins opposed in all of the Yb–Yb pairs at 3.97 Å, none at 4.85 Å, all at 4.96 Å, none at 5.50 Å and none at 7.23 Å", "energy_meV_per_magnetic_atom": 0.1}]}, "ground_state": {"method": "r²SCAN", "program": "dft", "energy_above_hull_meV_per_atom": 33}, "notes_on_the_results": {"notes": ["By their coarse meshes of k-points, the list's energies can be several meV off.", "The polarisation is averaged over about 0.1 eV, and is negative since it favours the minority spin.", "The magnetic order is undecided, since the lowest states are too close to rank with confidence. The values are for one of them.", "This is the lowest state found from 17 collinear starts. The list's distances and energies, per Yb, are from rougher runs with fewer k-points, on the structure relaxed from parallel spins. With the full k-points, and relaxed only where that promised a gain, the best other state lies within 0.1 meV per Yb of it. The list leaves out further states, from +0.1 up.", "r²SCAN puts ytterbium's filled 4f states too high, which often closes a gap, and then makes its magnetic order and spin polarisation unreliable. In that functional the crystal's electrons nearly fill whole bands, so the real one may well be a semiconductor.", "Spin–orbit coupling takes the ground state's density of states at the Fermi level from 0.31 to 0.58 per eV per atom. So large a change may come from a sharp peak, and is then unreliable.", "Its moment on Yb probably comes from its 4f states lying too high, since divalent Yb has none."]}}